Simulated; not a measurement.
{"formula": "Ti3Al", "space_group": "Pm-3m", "property": "optical response and colour of a metal", "method": {"name": "r²SCAN", "program": "dft", "known_error": "In our tests on 21 metals, its reflectance near 633 nm missed the measured one by 4 percentage points in the median, but by 19 to 28 in copper, TiN and AuAl₂, and in an earlier test by 38 in VN."}, "notes": ["The spectrum is that of independent particles, without local fields or spin–orbit coupling. The free electrons' damping isn't calculated, but taken as 0.1 eV. The transitions between bands are smeared by 0.1 eV, and their lifetimes, which would smooth peaks and dips, are left out.", "A reflectance is a flat surface's at normal incidence, and the colour is that of its mirror reflection in daylight. They and ε are means over polarisations. The film is free-standing and has that mean ε, and the sunlight is AM1.5G. The sphere is far smaller than the wavelength, and a value for a range is a mean over photon energy. The dip is the lowest clear local minimum from 390 to 750 nm, and its place is only rough.", "These are the figures of the magnetic order that is given, and can change much with that order. The plasma energy and colour can be far off if the moments are false. Its magnetic order, with its orbitals, has less symmetry than the structure, and so adds to any difference between polarisations. Domains, or warmth, would average that part out.", "The lowest plasmon is taken as the first energy at which ε₁ rises through zero with an ε₂ under 2, or under 5 if that zero is sharp. The strongest peak of energy loss can lie far higher. Over 8 eV ε₁ often grazes zero, so the plasmon can be many eV wide, and another zero could have counted. Its energy hasn't been tested against measurement."], "caution": "The crystal's structure or ground state is in some doubt; see the notes after the results.", "values": {"unscreened_plasma_energy_of_free_electrons_eV": 2.79, "polarisation_of_plasmon_and_onset": "in the direction in which the crystal conducts best", "lowest_plasmon_eV": 16.59, "interband_onset_eV": null, "reflectance_percent": {"450 nm": 52, "550 nm": 58, "633 nm": 57, "650 nm": 57}, "permittivity_at_633_nm": {"ε1": -0.15, "ε2": 24}, "dip_in_reflectance": {"wavelength_nm": 440, "reflectance_percent": 51}, "interband_ε2": {"0.5 eV": 81, "0.75 eV": 65, "1 eV": 48, "1.25 eV": 33, "1.5 eV": 27, "2 eV": 24, "3 eV": 16, "5 eV": 8.3}, "plasmonic_quality_−ε1/ε2_at_633_nm": 0.01, "colour_CIELAB": {"L*": 81, "a*": -3, "b*": 4, "C*": 5}, "sunlight_absorbed_by_an_opaque_piece_percent": 39, "daylight_through_a_10_nm_film_percent": 19, "width_of_hyperbolic_range_eV": null, "absorption_of_a_small_sphere_in_water_um2_per_um3": {"400 to 700 nm": 14, "700 to 1350 nm": 4.7}, "mean_interband_ε2_from_800_to_2500_nm": 48}, "structure": {"cell": {"a": 4.048}, "sites": [["Ti", "3c", 0, 0.5, 0.5], ["Al", "1a", 0, 0, 0]], "relaxed_in": "r²SCAN", "starting_structure": "a calculated one from the Alexandria database"}, "ground_state": {"method": "r²SCAN", "program": "dft", "energy_above_hull_meV_per_atom": 28, "magnetic_order": "antiferromagnetic"}, "notes_on_the_results": {"notes": ["The free electrons' plasma energy is 2.79 eV (3.0 along c, 2.7 along b and 2.7 along a). The plasmon is given for light polarised in the direction in which the crystal conducts best. That polarisation's ε₁ first rises through zero at 1.68 eV, but with an ε₂ of 24 that is too damped to count as a plasmon. The lowest zero that is sharp, or has little loss, is the plasmon at 16.59 eV.", "Up to 8 eV, the mean ε₂ of the transitions between bands has local peaks of 8.2 at 5.2 eV, 7.7 at 6.4 eV and 6.3 at 7.6 eV. For light polarised in the direction in which the crystal conducts best, the ε₂ of the transitions between bands is already over 1 at 0.3 eV, the lowest energy that is looked at, so no onset is given. A clear window, in which it stays under 1 just above the plasmon, is looked for only where the plasmon lies under 5 eV.", "At 633 nm, by axis, ε is −0.54 + 25i along a, −0.54 + 25i along b and 0.64 + 23i along c. Depending on the polarisation, the reflectance runs from 55 to 58%, a contrast of 2 points by the unrounded values.", "Between 0.5 and 5 eV, a small sphere of it in water absorbs with its most prominent peak at 4.59 eV, where its cross-section for each volume is 70 μm² per μm³ and ε is −1.7 + 6.1i. The sphere's plasmon needs ε₁ near −3.5 and a small ε₂.", "From 0.37 eV to 0.90 eV, ε₁ is negative for one polarisation and positive for another, and that is the widest of several such stretches. But to count as hyperbolic it has to be larger in size than ε₂ in both, and no such range is 0.05 eV wide. Within that stretch it comes nearest at 0.64 eV, where ε is −15 + 73i along c and 13 + 68i along b.", "The order of its spins splits polarisations that the structure makes alike, so its contrast between polarisations and any hyperbolic range may owe something to that order, and aren't given as values.", "The remaining notes are on the crystal's structure and ground state.", "The crystal lies 28 meV per atom above another structure of this formula, one from the Materials Project in space group P6_3/mmc.", "DFT often gives a metal weak moments that the real one lacks, so this one's may not be real.", "In its magnetic order, a distortion strains the crystal by up to 0.4%, which is averaged out in the structure that is given."]}, "run_times": {"this_property": ["r²SCAN single point with independent-particle optics (8 atoms, 1,728 k-points, 70 empty bands, spin-polarised): 10 min on 16 vCPUs (AMD EPYC)."]}}